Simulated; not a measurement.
{"property": "adsorption energy", "adsorbate": "GeCl4", "adsorbate_name": "germanium tetrachloride", "adsorbate_formula": "Cl4Ge", "surface": "Ru(0001), with a quarter layer of O in hcp hollows (2×2)", "series": ["Adsorption of the compounds MCl4 on Ru(0001), with a quarter layer of O in hcp hollows (2×2), changing the central atom M", "Adsorption of GeCl4 on the metals, nitrides and oxides that meet in selective deposition, changing the surface", "Adsorption of GeCl4 on Ru(0001), changing how the surface is ended"], "definition": "The energy of the slab with one adsorbate, less those of the relaxed clean slab and the free adsorbate, so that a negative one means binding. It has no zero-point, thermal or spin–orbit term.", "method": "Plane-wave PAW DFT, with a dipole correction and Gaussian smearing of 0.2 eV, extrapolated to none. r²SCAN+rVV10 relaxed the slabs at a cutoff of 570 eV with a shifted 2×2 mesh, and their energies are single points with a shifted 3×3 mesh. rev-vdW-DF2 and vdW-DF2 each relaxed the lowest structure and its references again, with no search of its own (so a looser form may be lower in it) and with the slab scaled to its own lattice, at 510 eV (570 for vdW-DF2). The free adsorbate is in a box, at Γ with 0.01 eV of smearing. The DFT code's cutoffs are the middle of a smooth edge, and its single points have its search for lower electronic states. The slab's runs have no spin.", "slab": "The slab was cut from the bulk crystal, with 4 atomic layers. The lowest 2 are held at the bulk's places. Its cell has 64 Ru and 4 O, and one adsorbate on one side, which is 0.99 per nm².", "search": "The learned potential PET-MAD with D3 and another learned potential proposed poses from 208 starts and 48 further moves. DFT took a few steps in 13 trials, and went on to relax 5. The search was for the whole molecule, and didn't look for its reactions, whose products may lie much lower. Starts were put in contact, so a barrier may lie between the gas and a structure here.", "known_errors": "This sort of face wasn't checked against measurements. On others r²SCAN+rVV10 mostly bound small adsorbates too strongly, with mean errors of 23% for atoms, radicals and CO on bare metals, 31% for other molecules there and 41% on bare conducting compounds. Against the RPA on its own structures, on Cu, Ru, Mo and TiN, r²SCAN+rVV10 bound molecules more strongly by 0.42 eV on average (44%, in 38 cases), and atoms and radicals by 0.45 eV (12%, in 17). rev-vdW-DF2 did so by 21% and 13%. In 70 random cases, two searches that were at least as thorough as this one differed by over 0.05 eV in five (by up to 1.2 eV, or about 50%), and in a sixth only one of them found a minimum with the molecule whole. So a lower structure is missed in a few per cent or more. In 25 cases, 1.3 to 2 times the area moved the energy by 0.02 eV on average (1%), and 0.19 at most. On ten metallic faces two more held layers moved CO's and O's energies by 0.06 eV on average (2%), and by 0.13 at most.", "adsorption_energy_eV": {"r²SCAN+rVV10": -0.92, "rev-vdW-DF2": -0.78, "vdW-DF2": -0.65}, "agreement": "The 3 functionals agree on the sign. They span 0.27 eV, or 29% of r²SCAN+rVV10's value.", "lower_product_from_another_start": {"about": "So in r²SCAN+rVV10 the whole adsorbate is at best metastable. The barrier to this wasn't calculated and may be high, and other products may lie lower.", "binding": "It is split into Cl2Ge (bonded to the surface's O and Ru) and 2 × Cl (bonded to the surface's Ru). Within the adsorbate 2 Ge–Cl bonds opened. Within the slab 1 Ru–O bond opened.", "energy_from_the_same_zero_eV": {"r²SCAN+rVV10": -3.42, "rev-vdW-DF2": -3.16, "vdW-DF2": -2.17}}, "log10_of_the_desorption_rate_per_s": {"about": "Only an estimate, which takes the binding energy for the barrier. Its prefactor of 1e16 per second is assumed, and could be off by two or three powers of ten. Each 0.1 eV of error in the energy is about another, and r²SCAN+rVV10 mostly binds too strongly, so the true rate is probably higher, and may lie outside the range. A reaction may come first.", "150 °C": {"r²SCAN+rVV10": 5, "range_over_the_functionals": [5, 8]}, "300 °C": {"r²SCAN+rVV10": 8, "range_over_the_functionals": [8, 10]}}, "in_r²SCAN+rVV10": {"geometry": {"about": "A bond here is a distance within 0.4 Å of the sum of two covalent radii, or 0.3 Å with H.", "binding": "1 of its Cl is bonded to 1 Ru of the surface.", "bonds_to_the_surface": {"adsorbate Cl (which had bonds to 1 Ge) to surface Ru": {"ang": [2.52], "bond_index_ICOBI": [0.22]}}, "height_of_its_lowest_Cl_over_the_outermost_O_ang": 1.32, "its_most_changed_bonds_free_and_adsorbed_ang": {"Ge–Cl": [[2.115, 2.2], [2.115, 2.12], [2.114, 2.115], [2.115, 2.115]]}, "largest_move_in_the_slab_but_for_H_ang": {"Ru": 0.05}, "shortest_distance_to_its_periodic_images_ang": 7.24}, "parts_of_the_energy_eV": {"straining_the_slab": 0.03, "straining_the_adsorbate": 0.09, "joining_the_two_in_those_shapes": -1.04}, "rVV10's_term_within_the_whole_eV": -0.51, "bader_charges_e": {"net_on_the_adsorbate's_atoms": -0.02, "at_its_closest_bonds_before_and_after": {"adsorbate Cl (which had bonds to 1 Ge)": [-0.49, -0.49], "surface Ru": [-0.01, 0.06]}}, "dipole_of_the_free_adsorbate_debye": 0.0, "work_function_clean_and_covered_eV": [5.29, 4.89], "d_band_centre_of_the_clean_site_from_the_fermi_level_eV": {"Ru": -1.64}, "vibrations": {"about": "Harmonic and unscaled. The slab is fixed but for atoms bonded to the adsorbate (unless 6.5 or more times as heavy as their partner), so some modes are partly the slab's. The zero-point change is with all of it fixed. The adsorbed list has only modes with over 12% of their kinetic energy on the adsorbate. Modes against the surface are rough, and those under 100 cm⁻¹ aren't listed.", "free_per_cm": [450, 448, 448, 387, 168, 168, 168, 123, 123], "adsorbed_per_cm": [445, 441, 397, 310, 219, 178, 162, 157, 136, 128], "change_of_zero_point_energy_on_adsorption_eV": 0.01}, "structure": {"about": "In Å, from the slab's nearest atom, with z along the outward normal.", "cell_ang": [[10.788, 0.0, 0.0], [-5.394, 9.343, 0.0], [0.0, 0.0, 28.0]], "adsorbate": ["Ge 1.21 -0.70 3.92", "Cl -0.24 0.14 2.50", "Cl 0.39 -0.23 5.82", "Cl 3.09 0.26 3.73", "Cl 1.31 -2.81 3.72"], "nearest_atoms_of_the_slab": ["Ru 0.00 0.00 0.00", "O 2.68 -1.55 1.17", "O 0.00 3.12 1.17", "O -2.70 -1.56 1.17", "Ru -1.44 2.31 0.04", "Ru -2.72 0.09 0.04", "Ru 1.43 2.31 0.04", "Ru -1.28 -2.39 0.04", "Ru 1.26 -2.39 0.04", "Ru 2.70 0.10 0.04"]}}, "as_the_other_functionals_relaxed_it": {"rev-vdW-DF2": {"lattice_longer_by_percent": 0.5, "bond_from_its_Cl_to_Ru_ang": 2.48}, "vdW-DF2": {"lattice_longer_by_percent": 3.6, "bond_from_its_Cl_to_Ru_ang": 2.55}}, "orbital_levels_from_the_vacuum_eV": {"about": "An empty level within 1.2 eV of the vacuum is left out.", "r²SCAN+rVV10": {"free_adsorbate": {"highest_filled": -8.57, "lowest_empty": -3.28}}}, "runs_below": "They are those on the slab with its adsorbate, and any that ran out of memory. The references' had like inputs, and are left out with their warnings. The first steps were stopped after six on purpose, which the DFT code can call a failure.", "run_times": ["relaxations with a learned potential, and not DFT (73 atoms): 20 s on one shared H100.", "search for poses with the learned potential PET-MAD-S 1.6.0 and D3 (73 atoms): 807 s on 16 vCPUs (Intel Xeon).", "r²SCAN+rVV10 first steps from several poses in the DFT code, 4 runs (73 atoms): 326 to 1,643 s each on 8 vCPUs (AMD EPYC, Intel Xeon).", "r²SCAN+rVV10 relaxation, 3 runs (73 atoms): 577 to 1,430 s each on 8 vCPUs (AMD EPYC, Intel Xeon).", "r²SCAN+rVV10 forces at displaced structures, for vibrations, in the DFT code (73 atoms): 2,818 s on 8 vCPUs (AMD EPYC).", "r²SCAN+rVV10 single point, 2 runs (73 atoms): 356 to 738 s each on 8 vCPUs (AMD EPYC).", "rev-vdW-DF2 relaxation, 2 runs (73 atoms): 185 to 556 s each on 8 vCPUs (AMD EPYC, Intel Xeon).", "rev-vdW-DF2 single point, 2 runs (73 atoms): 123 to 144 s each on 8 vCPUs (AMD EPYC, Intel Xeon).", "vdW-DF2 relaxation, 2 runs (73 atoms): 275 to 441 s each on 8 vCPUs (AMD EPYC, Intel Xeon).", "vdW-DF2 single point, 2 runs (73 atoms): 117 to 220 s each on 8 vCPUs (AMD EPYC, Intel Xeon)."]}